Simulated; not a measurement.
{"formula": "TlHgVCl4", "space_group": "P2_1/m", "property": "orbital make-up of the electronic states", "method": {"name": "r²SCAN+U+rVV10 (U = 1 eV on V), with Löwdin's projections of the states", "program": "our DFT code", "known_error": "In our tests on eleven compounds of Cr to Ni, VASP's U, which acts on other orbitals than our DFT code's, gave the d states 1 to 9 points more of the valence edge, in one made the lowest empty state another band's, and moved the d states' centre up by up to 0.4 eV and the anion's p down by up to 0.6 in the five where those were compared, while another choice of orbitals often changes a share by 10 to 60% of itself."}, "notes": ["Our DFT code projects the states on free atoms' orbitals, made orthogonal by Löwdin's method, and our own script averages over energy, so counts and shares are approximate.", "A shell's centre is the mean energy of the middle 80% of its filled states, over all its element's atoms, and its marks are the means around their 10% and 90% points. Its count includes its share of the bonds, so a formally empty shell has one too.", "Energies are from the valence-band top, and states are counted down to −17 eV. A shell may have gaps between its marks, so its centre is a mean and needn't be a level. Weight in a distant band can pull a mark far out, and the centre too.", "The U lowers the filled states of the shell that it acts on and raises the empty ones, so these figures depend on its size.", "The shares of the highest filled and the lowest empty state are means over any states that are degenerate with them. Those within 0.3 eV can differ, since a flatter band nearby can outweigh that state.", "These states are calculated without spin–orbit coupling, which would split Hg 5d and Tl 6p.", "The remaining notes are on the crystal's structure and ground state.", "In our tests on five chlorides and bromides, the gap in r²SCAN with a U was up to 1.5 eV too narrow.", "r²SCAN+U+rVV10 can choose the wrong magnetic order, or give one to a crystal that really has none."], "caution": "Some of these results are doubtful; see the notes after them.", "values": {"filled_shells": {"Tl 6s": {"electrons_per_atom": 2.0, "centre_eV": -4.27, "lower_mark_eV": -5.6, "upper_mark_eV": -1.9}, "Tl 6p": {"electrons_per_atom": 0.8, "centre_eV": null, "lower_mark_eV": null, "upper_mark_eV": -0.6}, "Hg 5d": {"electrons_per_atom": 10.0, "centre_eV": -4.6, "lower_mark_eV": -4.8, "upper_mark_eV": -4.2}, "V 3d": {"electrons_per_atom": 3.4, "centre_eV": -2.41, "lower_mark_eV": -5.3, "upper_mark_eV": -0.3}, "Cl 3p": {"electrons_per_atom": 5.4, "centre_eV": -3.17, "lower_mark_eV": -4.4, "upper_mark_eV": -1.9}}, "shares_within_0.3_eV_of_the_valence_band_top_percent": {"Cl 3p": 32, "V 3d": 29, "Tl 6p": 3, "Tl 6s": 2, "the rest": 34}, "shares_within_0.3_eV_of_the_conduction_band_bottom_percent": {"V 3d": 72, "Cl 3p": 21, "Tl 6p": 1, "the rest": 6}, "shares_of_the_highest_filled_state_percent": {"Cl 3p": 32, "V 3d": 23, "Tl 6s": 2, "Tl 6p": 2, "the rest": 40}, "shares_of_the_lowest_empty_state_percent": {"V 3d": 72, "Cl 3p": 20, "Tl 6p": 1, "the rest": 7}, "other_spins_edge_below_the_valence_band_top_eV": 0.26, "other_spins_edge_above_the_conduction_band_bottom_eV": 0.78, "top_and_bottom_have_opposite_spins": false}, "structure": {"cell": {"a": 8.259, "b": 7.021, "c": 7.479, "beta": 105.04}, "sites": [["Tl", "2e", 0.2217, 0.25, 0.3757], ["Hg", "2e", 0.2039, 0.25, 0.9399], ["V", "2e", 0.6882, 0.25, 0.2864], ["Cl", "2e", 0.8385, 0.25, 0.0795], ["Cl", "2e", 0.8718, 0.25, 0.5673], ["Cl", "4f", 0.4775, 0.495, 0.7302]], "relaxed_in": "r²SCAN+U+rVV10 (U = 1 eV on V)", "starting_structure": "a calculated one from the Alexandria database"}, "ground_state": {"method": "r²SCAN+U+rVV10", "program": "our DFT code", "energy_above_hull_meV_per_atom": 175, "magnetic_order": "ferromagnetic", "kind_of_order_is_decided_in_this_method": false}, "notes_on_the_results": {"notes": ["Part of Tl 6p lies far down, among the s bands, which pull its lower mark down to −15.4 eV, and can pull its centre too, which comes out at −4.40 eV, so neither is given as a value.", "The rest of the states lies in shells that aren't named, such as most elements' outer s, or in no orbital, as between the atoms. At the highest filled state it is so large that the named shells are a poor description. Most metals' empty p shells aren't projected on, so their neighbours' counts and shares take in part of that weight.", "The remaining notes are on the crystal's structure and ground state.", "The crystal's relaxation moved far from the starting structure.", "The magnetic order is undecided, since the lowest states are too close to rank with confidence.", "The gap depends on the order: in r²SCAN+U+rVV10 and on the same k-points, another state, with opposed spins and no net moment, has a gap that is 0.06 eV wider.", "The electrons with a U may settle in several states, and this is the lowest that a search found in this cell."]}, "run_times": {"this_property": ["Our DFT code, r²SCAN+U+rVV10 single point with density of states (14 atoms, 4×4×4 k-mesh, 448-point k-mesh for the density of states, spin-polarised): 2.1 min on 16 vCPUs (Intel Xeon)."]}}